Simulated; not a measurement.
{"formula": "KYbMo2O8", "space_group": "Pbcn", "property": "effective masses", "method": {"name": "r²SCAN without spin–orbit coupling or phonons, as the bare bands' conductivity masses, averaged over each edge's carriers at 300 K", "program": "The DFT code and BoltzTraP2 26.3.1"}, "notes": ["A carrier's mass is the harmonic mean over directions.", "The distance to the next band is the least at one k-point, among the states within 0.1 eV of the edge.", "A density-of-states mass is that of one band with both spins which would hold as many carriers.", "Spin–orbit coupling on its heavy atoms can change the masses markedly.", "The moments are held in their order, which a real crystal may have lost at 300 K. Another order, even of nearly the same energy, can halve or double a heavy mass.", "Values are capped at 50 mₑ. A heavier mass is only rough, and the interpolation's noise can make it far too light.", "The remaining notes are on the crystal's structure and ground state.", "r²SCAN binds trivalent Yb too weakly, by about 0.6 eV for each Yb atom beyond its usual error, and divalent YbCl₂ by 0.4, in our tests against measurement. It also puts Yb's filled 4f levels too high, which narrows the gap of a compound of divalent Yb or closes it.", "Beside the open 4f shell of trivalent Ce, Eu or Yb, the gap in r²SCAN usually opens at the 4f levels, and was 4 to 8 times too narrow in our tests on five oxides.", "r²SCAN can choose the wrong magnetic order, or give one to a crystal that really has none."], "caution": "Some of these results are doubtful; see the notes after them.", "structure": {"cell": {"a": 5.04, "b": 18.501, "c": 7.825}, "sites": [["K", "4c", 0, 0.2256, 0.25], ["Yb", "4c", 0, 0.996, 0.25], ["Mo", "8d", 0.0219, 0.4006, 0.5105], ["O", "8d", 0.1054, 0.3143, 0.9839], ["O", "8d", 0.2353, 0.4033, 0.3313], ["O", "8d", 0.2428, 0.4077, 0.6887], ["O", "8d", 0.2491, 0.0331, 0.5041]], "relaxed_in": "r²SCAN", "starting_structure": "a measured one from the Crystallography Open Database"}, "values": {"electron_mass_mₑ": 15, "electron_masses_by_direction_mₑ": {"along a": 7.3, "along c": 17, "along b": "over 50"}, "electron_density_of_states_mass_mₑ": 7.2, "effective_density_of_conduction_states_at_300_K_per_cm3": 4.8e+20, "conduction_bottom_at": "Γ", "distance_to_the_next_conduction_band_of_its_spin_eV": 0.0, "distance_to_the_conduction_bottom_of_the_other_spin_eV": 2.95, "hole_mass_mₑ": 3.5, "hole_masses_by_direction_mₑ": {"along c": 2.1, "along a": 2.5, "along b": "over 50"}, "hole_density_of_states_mass_mₑ": 3.4, "effective_density_of_valence_states_at_300_K_per_cm3": 1.6e+20, "valence_top_at": "Γ", "distance_to_the_next_valence_band_of_its_spin_eV": 0.0, "distance_to_the_valence_top_of_the_other_spin_eV": 0.14}, "ground_state": {"method": "r²SCAN", "program": "dft", "energy_above_hull_meV_per_atom": 0, "magnetic_order": "ferromagnetic", "kind_of_order_is_decided_in_this_method": false}, "notes_on_the_results": {"notes": ["Electrons, whose edge lies at Γ: 7.32 mₑ along a, 17.2 along c and over 100000 along b, with a harmonic mean of 15.4. Their density-of-states mass, that of one band with both spins which would hold as many carriers as all their valleys do, is 7.15 mₑ. Two bands of one spin meet at the edge, to within 5 meV. The other spin's edge lies about 2.95 eV higher.", "Holes, whose edge lies at Γ: 2.12 mₑ along c, 2.55 along a and 670 along b, with a harmonic mean of 3.47. Their density-of-states mass, that of one band with both spins which would hold as many carriers as all their valleys do, is 3.44 mₑ. At the edge's own wavevector, the next band of its spin lies 0.01 eV lower. Among the states within 0.1 eV of the edge, that vertical distance falls to zero. The other spin's edge lies about 0.14 eV lower.", "The gap of these bands, 0.80 eV, is well under HSE06's, 4.39, so their edges may be other states than the real ones, or have other shapes.", "The remaining notes are on the crystal's structure and ground state.", "The magnetic order is undecided, since the lowest states are too close to rank with confidence.", "The gap depends on the order: in r²SCAN and on the same k-points, another state, with opposed spins and no net moment, has a gap that is 0.13 eV wider."], "on_the_method": {"known_error": "We have no test on magnets or on bands as narrow as its electrons' and holes', whose masses depend strongly on the functional, and whose real carriers often hop as small polarons."}}, "run_times": {"this_property": ["r²SCAN single point with band energies, 8 runs (48 atoms, 48 k-points, spin-polarised): from 40 s (bands at 1 k-point) to 5.5 min (bands at 160 k-points) on 16 vCPUs (Intel Xeon), summing to 26 min.", "BoltzTraP2, band interpolation and Boltzmann transport (48 atoms, 24 bands, 152 irreducible k-points): 5 s on 4 vCPUs (Intel Xeon).", "Together these used 7.0 vCPU-hours."]}}